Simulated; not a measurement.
{"title": "SiH₃CH₃(g) + H* → SiH₂CH₃* + H₂(g), at a surface Si atom on H-covered Si(111)", "sort": "exchange with a surface group", "process": "epitaxy on Si from the vapour, or its doping, pretreatment or contamination", "equation": "SiH₃CH₃(g) + H* → SiH₂CH₃* + H₂(g)", "surface": "H-covered Si(111): unreconstructed. Each dangling bond bears H. The site is a surface Si atom. In the equation, * marks a group on the surface.", "molecules": ["methylsilane"], "series": [{"series": "exchange with a surface group, as the reaction changes (crystal: Si; face: (111); cover of the other sites: H; at a surface Si atom)", "what_changes": "the reaction", "here": "SiH₃CH₃(g) + H* → SiH₂CH₃* + H₂(g)"}, {"series": "exchange with a surface group, as the face changes (reaction: SiH₃CH₃(g) + H* → SiH₂CH₃* + H₂(g); crystal: Si; cover of the other sites: H; at a surface Si atom)", "what_changes": "the face", "here": "(111)"}, {"series": "exchange with a surface group, as the crystal changes (reaction: SiH₃CH₃(g) + H* → SiH₂CH₃* + H₂(g); face: (111); cover of the other sites: H)", "what_changes": "the crystal", "here": "Si, at a surface Si atom"}], "method": {"slab": "The slab has 8 atomic layers, and was built at the bulk's r²SCAN+rVV10 lattice constants. Its lowest two layers are held, as is the underside's ending of H. The top's reconstruction and cover were chosen, and weren't tested against others. For this record DFT relaxed all but the 27 held atoms of the slab's 90 (Si₇₂H₁₈), in a periodic cell of 11.53 by 11.53 Å at 120° (1.15 nm²) that is 30 Å high.", "dft": "Plane-wave PAW DFT in our DFT code, with a cutoff of 510 eV (around which the plane waves fade out), a 2×2 mesh of k-points shifted from Γ by 0.5 and 0.5 of a step, Gaussian smearing of 0.02 eV and a dipole correction. Each gas is one molecule in a box, at the same cutoff. Structures were converged on r²SCAN+rVV10's own forces, to 0.03 eV/Å unless a doubt says otherwise, by our optimiser, in which a learned potential only chooses the next point. Each energy is then a single point with a search for lower electronic states, magnetic ones included. The values in HSE06-D3(BJ), rev-vdW-DF2, RPBE and ωB97M-V are such single points on r²SCAN+rVV10's structures, and not those methods' own minima or saddles. RPBE has no dispersion term, so can put a state that dispersion binds, as it does a large adsorbed molecule, far too high. The values on a finer k-mesh are single points on the same structures. VASP 6.6.1 repeated r²SCAN+rVV10's single points, with its own PAW datasets and a cutoff of 600 eV.", "search": "Paths were searched with the potential PET-MAD (PET-MAD-S 1.6, learned from r²SCAN without spin), with D3(BJ) added. From 2 choices of reacting atoms it relaxed 112 poses with the bonds half made, tried to climb from 18 of them to saddles, and drove the bonds from 10 other starts, and found 12 paths, repeats included. The choices were of these sorts: the two bonds swap partners; the molecule's Si atom gives one of its own H atoms to the leaving group, and takes the surface's. 6 of the lowest paths were then tried in DFT. The record gives one that runs downhill from the gas if there is one, and otherwise the lowest, preferring those without side reactions. Each saddle has a negative curvature in DFT, and was followed down on both sides. A lower path, or another reaction altogether, may exist. Any barrier between the gas and the path's start wasn't searched for in DFT.", "clusters": "A value “on a cluster” is the slab's in ωB97M-V, plus the named method's less ωB97M-V's on CH16Si5, which is cut from each structure around the reacting atoms, with H on its 9 cut bonds. A gas is its own cluster. Those runs are our DFT code's, all-electron and scalar-relativistic, with the functionals in x2c-TZVPPall with added diffuse functions, and with no counterpoise correction. CCSD(T) is on restricted Hartree–Fock orbitals, with a frozen core and frozen natural orbitals, in x2c-TZVPPall, and MP2 adds the step to x2c-QZVPPall with diffuse functions, without extrapolating. Whatever the cluster leaves out, such as most of a molecule's binding by dispersion, stays the hybrid's. As a test of the cut, the change from r²SCAN+rVV10 to ωB97M-V in the barrier differs by 0.02 eV between cluster and slab, or 1% of that value.", "zero_point_terms": "They are harmonic, from the vibrations of 13 atoms at and around the reacting bonds, with all the others held. Each is for r²SCAN+rVV10's own states, and needn't suit a method whose value is between others.", "warnings": "The optimiser's points go through the program's interface for dynamics, which can warn of a trajectory's energy whenever the search jumps to an unrelated structure. A real change of electronic state at a given structure shows against its single point, and is then listed as a doubt."}, "known_errors": ["This sort of step hasn't been checked against measurements. Where 17 of our saddles' energies from the gas were set against experiments, mostly for small molecules on silicon and metals, r²SCAN+rVV10 was off by 0.38 eV on average (70% of their mean size), and too low in 16. On the same structures the error was 0.30 eV (55%) in rev-vdW-DF2, 0.28 eV (51%) in RPBE.", "In 94 random steps of this kind, a second search with two to four times the tries found a path more than 0.1 eV lower, or one with no barrier, in 6, where barriers averaged 1.0 eV. Six slower ones hadn't ended, and neither search can find a mechanism that wasn't among its routes.", "On our structures, mostly of non-metals, VASP's single points repeated 133 of r²SCAN+rVV10's barriers to 0.008 eV on average (1% of their mean size), and 159 reaction energies to 0.012 eV (1%). A finer k-mesh moved such values by under 0.01 eV on average (under 1%), and by 0.17 eV at most.", "Energies are electronic ones, extrapolated to no smearing, with no zero-point, thermal or entropy terms and no spin–orbit coupling. They hold for this slab and coverage, and the slab's size wasn't varied for this case."], "reacting_bonds": {"site_and_mechanism": "the two bonds swap partners", "bonds_to_form": ["Si91–Si5", "H96–H89"], "bonds_to_break": ["Si91–H96", "Si5–H89"]}, "outcome": "One saddle was found on the path.", "values": [{"quantity": "barrier", "definition": "The energy of the saddle less that of the path's start.", "eV": {"r²SCAN+rVV10": 2.38, "CCSD(T) on a cluster": 2.79, "HSE06-D3(BJ)": 2.37, "rev-vdW-DF2": 2.33, "RPBE": 2.57, "ωB97M-V": 2.72, "r²SCAN+rVV10 on a finer k-mesh": 2.38, "r²SCAN+rVV10 in VASP": 2.39}, "agreement": "The slab's 4 methods with dispersion span 0.39 eV, or 16% of r²SCAN+rVV10's value.", "zero_point_term_to_add_eV": {"r²SCAN+rVV10": -0.06}}, {"quantity": "saddle's energy from the gas", "definition": "The energy of the saddle less that of the reactants apart. It's negative where the saddle lies below the gas's level.", "eV": {"r²SCAN+rVV10": 2.22, "CCSD(T) on a cluster": 2.58, "HSE06-D3(BJ)": 2.12, "rev-vdW-DF2": 2.16, "RPBE": 2.7, "ωB97M-V": 2.5, "r²SCAN+rVV10 on a finer k-mesh": 2.22, "r²SCAN+rVV10 in VASP": 2.23}, "agreement": "The slab's 4 methods with dispersion agree on the sign, and span 0.38 eV, or 17% of r²SCAN+rVV10's value. RPBE, without dispersion, has the same sign as r²SCAN+rVV10.", "zero_point_term_to_add_eV": {"r²SCAN+rVV10": -0.04}}, {"quantity": "reverse barrier", "definition": "The energy of the saddle less that of the path's end.", "eV": {"r²SCAN+rVV10": 2.45, "CCSD(T) on a cluster": 2.83, "HSE06-D3(BJ)": 2.51, "rev-vdW-DF2": 2.46, "RPBE": 2.56, "ωB97M-V": 2.71, "r²SCAN+rVV10 on a finer k-mesh": 2.45, "r²SCAN+rVV10 in VASP": 2.46}, "agreement": "The slab's 4 methods with dispersion span 0.26 eV, or 11% of r²SCAN+rVV10's value.", "zero_point_term_to_add_eV": {"r²SCAN+rVV10": 0.03}}, {"quantity": "largest rise", "definition": "Each method's own largest rise from one state to a later one, between the reactants and the products, among the states that it calculated. In r²SCAN+rVV10 it's from the path's start to the saddle.", "eV": {"r²SCAN+rVV10": 2.38, "CCSD(T) on a cluster": 2.79, "HSE06-D3(BJ)": 2.37, "rev-vdW-DF2": 2.33, "RPBE": 2.7, "ωB97M-V": 2.72, "r²SCAN+rVV10 on a finer k-mesh": 2.38, "r²SCAN+rVV10 in VASP": 2.39}, "agreement": "The slab's 4 methods with dispersion span 0.39 eV, or 16% of r²SCAN+rVV10's value.", "zero_point_term_to_add_eV": {"r²SCAN+rVV10": -0.06}}, {"quantity": "adsorption energy", "definition": "The energy of the path's start less that of the reactants apart. It's negative where the gas binds, before it reacts. Only places near the reacting sites were searched.", "eV": {"r²SCAN+rVV10": -0.15, "CCSD(T) on a cluster": -0.22, "HSE06-D3(BJ)": -0.25, "rev-vdW-DF2": -0.18, "RPBE": 0.13, "ωB97M-V": -0.22, "r²SCAN+rVV10 on a finer k-mesh": -0.15, "r²SCAN+rVV10 in VASP": -0.16}, "agreement": "The slab's 4 methods with dispersion agree on the sign, and span 0.10 eV, or 67% of r²SCAN+rVV10's value. RPBE, without dispersion, has the opposite sign to r²SCAN+rVV10.", "zero_point_term_to_add_eV": {"r²SCAN+rVV10": 0.02}}, {"quantity": "reaction energy", "definition": "The energy of the products apart less that of the reactants apart. It's negative where the step releases energy. The surface after was relaxed from this path's end, and may not be in its lowest form.", "eV": {"r²SCAN+rVV10": -0.2, "CCSD(T) on a cluster": -0.21, "HSE06-D3(BJ)": -0.35, "rev-vdW-DF2": -0.26, "RPBE": 0.14, "ωB97M-V": -0.16, "r²SCAN+rVV10 on a finer k-mesh": -0.2, "r²SCAN+rVV10 in VASP": -0.21}, "agreement": "The slab's 4 methods with dispersion agree on the sign, and span 0.19 eV, or 95% of r²SCAN+rVV10's value. RPBE, without dispersion, has the opposite sign to r²SCAN+rVV10.", "zero_point_term_to_add_eV": {"r²SCAN+rVV10": -0.11}}, {"quantity": "reaction energy before anything leaves", "definition": "The energy of the path's end less that of the reactants apart.", "eV": {"r²SCAN+rVV10": -0.22, "CCSD(T) on a cluster": -0.25, "HSE06-D3(BJ)": -0.4, "rev-vdW-DF2": -0.3, "RPBE": 0.14, "ωB97M-V": -0.2, "r²SCAN+rVV10 on a finer k-mesh": -0.22, "r²SCAN+rVV10 in VASP": -0.23}, "agreement": "The slab's 4 methods with dispersion agree on the sign, and span 0.20 eV, or 91% of r²SCAN+rVV10's value. RPBE, without dispersion, has the opposite sign to r²SCAN+rVV10.", "zero_point_term_to_add_eV": {"r²SCAN+rVV10": -0.08}}, {"quantity": "desorption energy of what leaves", "definition": "The energy of the products apart less that of the path's end. It includes the surface's relaxation afterwards, and no barrier to it was searched for.", "eV": {"r²SCAN+rVV10": 0.02, "CCSD(T) on a cluster": 0.04, "HSE06-D3(BJ)": 0.05, "rev-vdW-DF2": 0.04, "RPBE": 0.0, "ωB97M-V": 0.04, "r²SCAN+rVV10 on a finer k-mesh": 0.02, "r²SCAN+rVV10 in VASP": 0.02}, "agreement": "The slab's 4 methods with dispersion agree on the sign, and span 0.03 eV.", "zero_point_term_to_add_eV": {"r²SCAN+rVV10": -0.03}}], "rate_constants": {"about": "log₁₀ of rates in s⁻¹ over one saddle at one site, by harmonic transition-state theory. Each takes its method's energies, and r²SCAN+rVV10's quantum vibrations of the atoms that the zero-point terms cover, with those under 50 cm⁻¹ raised to that. The spread is that of the methods with dispersion. It isn't the whole error, since tunnelling, other paths, anharmonic motion and the other atoms' entropy are left out. None is given where a barrier is too low for the theory, or from a molecule that the method binds by under 3kT. They haven't been checked against measurements, and aren't rates of growth or etching.", "tables": [{"of": "From the gas over the saddle. It's for a free site and an ideal gas at 1 Torr, and holds while adsorbed molecules mostly desorb again. None is given where they would mostly fill the site.", "rates": [{"celsius": 400, "log10_per_second": {"r²SCAN+rVV10": -14.1, "CCSD(T) on a cluster": -16.8, "HSE06-D3(BJ)": -13.3, "rev-vdW-DF2": -13.6, "RPBE": -17.7, "ωB97M-V": -16.2}, "spread_in_decades": 3.5}, {"celsius": 600, "log10_per_second": {"r²SCAN+rVV10": -10.2, "CCSD(T) on a cluster": -12.2, "HSE06-D3(BJ)": -9.6, "rev-vdW-DF2": -9.8, "RPBE": -13.0, "ωB97M-V": -11.8}, "spread_in_decades": 2.6}, {"celsius": 800, "log10_per_second": {"r²SCAN+rVV10": -7.7, "CCSD(T) on a cluster": -9.4, "HSE06-D3(BJ)": -7.2, "rev-vdW-DF2": -7.4, "RPBE": -9.9, "ωB97M-V": -9.0}, "spread_in_decades": 2.2}, {"celsius": 1000, "log10_per_second": {"r²SCAN+rVV10": -5.9, "CCSD(T) on a cluster": -7.3, "HSE06-D3(BJ)": -5.5, "rev-vdW-DF2": -5.7, "RPBE": -7.8, "ωB97M-V": -7.0}, "spread_in_decades": 1.8}]}, {"of": "From the path's start over the saddle. The molecule can desorb instead, so this doesn't rank gases by how readily they react.", "rates": [{"celsius": 400, "log10_per_second": {"r²SCAN+rVV10": null, "CCSD(T) on a cluster": -8.4, "HSE06-D3(BJ)": -5.3, "rev-vdW-DF2": null, "RPBE": null, "ωB97M-V": -7.9}}, {"celsius": 600, "log10_per_second": {"r²SCAN+rVV10": null, "CCSD(T) on a cluster": null, "HSE06-D3(BJ)": -1.3, "rev-vdW-DF2": null, "RPBE": null, "ωB97M-V": null}}]}]}, "states": {"about": "All of these are r²SCAN+rVV10's, unless a key names another method. An atom's number is its place in the cell, and a bonded neighbour is any atom within about 1.3 times the sum of the covalent radii, which at a saddle can be a mere contact. Energies count from the surface before the step, with any arriving gas far away. An imaginary wavenumber is from DFT's curvature along a direction that the optimiser's model gave, so its size is a lower limit. Stiff vibrations are the harmonic ones above 1300 cm⁻¹, of the atoms around the reacting bonds alone. Bader's charges are left out where their basins were doubtful, and on a slab with covalent bonds between like atoms, where their signs can mislead. Löwdin's are on another scale, and are too positive by the electrons that their orbitals miss, as their mean shows. A slab's gap and edges are those of the whole thin slab at its k-points, surface states and underside included, so they aren't the material's own. Those points omit Γ, so they can overstate even the slab's gap, and serve only to compare states. Where a molecule has no bound empty level, its LUMO is a state of its box. The dipole is the whole cell's, and is positive where its positive end is on top.", "in_order": [{"state": "the surface before the step", "is": "a minimum", "lengths_Å": {"Si5–H89": 1.5}, "stiff_vibrations_per_cm": [2144], "bonded_neighbours_Å": {"Si5": "H89 1.50, Si14 2.35, Si18 2.35, Si17 2.35", "H89": "Si5 1.50"}, "loewdin_charges_e": {"Si5": 0.15, "H89": -0.05, "mean of all atoms": 0.04}, "gap_eV": {"r²SCAN+rVV10": 1.26, "HSE06-D3(BJ)": 1.67}, "band_edges_from_the_vacuum_eV": {"r²SCAN+rVV10": {"highest_filled": -4.99, "lowest_empty": -3.74}, "HSE06-D3(BJ)": {"highest_filled": -5.22, "lowest_empty": -3.54}}, "dipole_e_Å": 0.0}, {"state": "the arriving gas", "is": "a molecule of SiCH₆", "lengths_Å": {"Si91–H96": 1.48}, "stiff_vibrations_per_cm": [1457, 1458, 2216, 2217, 2221, 3039, 3117, 3118], "bonded_neighbours_Å": {"Si91": "H98 1.48, H97 1.48, H96 1.48, C92 1.87", "H96": "Si91 1.48"}, "loewdin_charges_e": {"Si91": 0.74, "H96": -0.1, "mean of all atoms": 0.04}, "homo_lumo_gap_eV": {"r²SCAN+rVV10": 8.06, "HSE06-D3(BJ)": 8.33}}, {"state": "the path's start", "is": "a minimum", "energy_eV": -0.15, "lengths_Å": {"Si91–Si5": 4.37, "H96–H89": 3.47, "Si91–H96": 1.49, "Si5–H89": 1.49}, "bonded_neighbours_Å": {"Si5": "H89 1.49, Si14 2.34, Si18 2.35, Si17 2.35", "H89": "Si5 1.49", "Si91": "H98 1.49, H97 1.49, H96 1.49, C92 1.87", "H96": "Si91 1.49"}, "loewdin_charges_e": {"Si5": 0.16, "H89": -0.06, "Si91": 0.72, "H96": -0.09, "mean of all atoms": 0.04}, "gap_eV": {"r²SCAN+rVV10": 1.26, "HSE06-D3(BJ)": 1.67}, "dipole_e_Å": 0.08}, {"state": "the saddle", "is": "a saddle", "energy_eV": 2.22, "lengths_Å": {"Si91–Si5": 2.61, "H96–H89": 0.99, "Si91–H96": 1.7, "Si5–H89": 1.86}, "angles_deg": {"H96–Si91–Si5": 77, "H89–Si5–Si91": 45, "Si91–H96–H89": 83, "Si5–H89–H96": 154}, "imaginary_wavenumber_per_cm": 981, "bonded_neighbours_Å": {"Si5": "H89 1.86, Si14 2.35, Si18 2.35, Si17 2.36, Si91 2.61", "H89": "H96 0.99, Si91 1.86, Si5 1.86", "Si91": "H97 1.49, H98 1.49, H96 1.70, H89 1.86, C92 1.88, Si5 2.61", "H96": "H89 0.99, Si91 1.70"}, "loewdin_charges_e": {"Si5": 0.04, "H89": 0.04, "Si91": 0.64, "H96": 0.02, "mean of all atoms": 0.04}, "gap_eV": {"r²SCAN+rVV10": 1.26, "HSE06-D3(BJ)": 1.67}, "dipole_e_Å": 0.14}, {"state": "the path's end", "is": "a minimum", "energy_eV": -0.22, "lengths_Å": {"Si91–Si5": 2.35, "H96–H89": 0.74, "Si91–H96": 4.77, "Si5–H89": 5.68}, "stiff_vibrations_per_cm": [1450, 1452, 2188, 2193, 3030, 3110, 3119, 4413], "bonded_neighbours_Å": {"Si5": "Si14 2.35, Si17 2.35, Si18 2.35, Si91 2.35", "H89": "H96 0.74", "Si91": "H98 1.49, H97 1.49, C92 1.87, Si5 2.35", "H96": "H89 0.74"}, "loewdin_charges_e": {"Si5": 0.0, "H89": 0.03, "Si91": 0.6, "H96": 0.05, "mean of all atoms": 0.04}, "gap_eV": {"r²SCAN+rVV10": 1.26, "HSE06-D3(BJ)": 1.68}, "dipole_e_Å": 0.11}, {"state": "the surface after the step", "is": "a minimum", "lengths_Å": {"Si91–Si5": 2.35}, "stiff_vibrations_per_cm": [1450, 1452, 2186, 2190, 3036, 3109, 3118], "bonded_neighbours_Å": {"Si5": "Si18 2.35, Si14 2.35, Si91 2.35, Si17 2.35", "Si91": "H98 1.49, H97 1.49, C92 1.87, Si5 2.35"}, "loewdin_charges_e": {"Si5": 0.0, "Si91": 0.6, "mean of all atoms": 0.04}, "gap_eV": {"r²SCAN+rVV10": 1.26, "HSE06-D3(BJ)": 1.67}, "band_edges_from_the_vacuum_eV": {"r²SCAN+rVV10": {"highest_filled": -4.82, "lowest_empty": -3.56}, "HSE06-D3(BJ)": {"highest_filled": -5.06, "lowest_empty": -3.39}}, "dipole_e_Å": 0.11}, {"state": "the leaving gas", "is": "a molecule of H₂", "lengths_Å": {"H96–H89": 0.74}, "stiff_vibrations_per_cm": [4432], "bonded_neighbours_Å": {"H89": "H96 0.74", "H96": "H89 0.74"}, "loewdin_charges_e": {"H89": 0.04, "H96": 0.04, "mean of all atoms": 0.04}, "homo_lumo_gap_eV": {"r²SCAN+rVV10": 10.91, "HSE06-D3(BJ)": 11.49}}]}, "structures": {"about": "Positions in Å of the reacting groups and the atoms that hold them, with the vacuum along +z. The slab is periodic in its plane, so two bonded atoms may be printed a cell apart. The minima and saddles are r²SCAN+rVV10's.", "the path's start": "Si5 1.93 5.54 17.67; Si14 1.92 3.33 16.89; Si17 0.00 6.66 16.93; Si18 3.85 6.66 16.91; H89 1.96 5.50 19.16; Si91 0.87 7.34 21.50; C92 0.03 8.75 22.39; H93 -0.40 9.47 21.68; H94 -0.79 8.39 23.02; H95 0.73 9.29 23.03; H96 1.43 6.37 22.48; H97 -0.10 6.61 20.64; H98 1.98 7.83 20.65", "the saddle": "Si5 1.94 5.54 17.72; Si14 1.91 3.33 16.91; Si17 0.02 6.65 16.92; Si18 3.83 6.66 16.90; H89 2.76 5.08 19.33; Si91 1.35 5.85 20.25; C92 -0.01 6.60 21.31; H93 -0.72 7.14 20.68; H94 -0.57 5.84 21.86; H95 0.40 7.32 22.02; H96 2.83 5.03 20.32; H97 0.85 4.47 20.00; H98 2.25 7.01 20.02", "the path's end": "Si5 1.93 5.55 17.71; Si14 1.93 3.34 16.91; Si17 0.01 6.65 16.92; Si18 3.84 6.65 16.90; H89 6.11 3.78 21.11; Si91 2.09 5.57 20.05; C92 0.49 5.25 20.96; H93 -0.24 6.04 20.75; H94 0.05 4.30 20.66; H95 0.67 5.23 22.03; H96 6.09 3.70 21.85; H97 3.11 4.55 20.42; H98 2.64 6.90 20.45"}, "run_times": ["relaxations with the learned potential PET-MAD and D3(BJ) (90 atoms): 19 s on 8 vCPUs (AMD EPYC).", "search for the step's paths with the learned potential PET-MAD and D3(BJ) (98 atoms): 3,275 s on 16 vCPUs (AMD EPYC).", "r²SCAN+rVV10 relaxation in our DFT code, with the learned potential PET-MAD choosing the steps, 5 runs (90 to 98 atoms): 34 to 816 s each on 16 vCPUs (AMD EPYC, Intel Xeon).", "r²SCAN+rVV10 single point in our DFT code, with a search for lower electronic states, 9 runs (90 to 98 atoms): 64 to 151 s each on 16 vCPUs (AMD EPYC, Intel Xeon, Intel Xeon Platinum 8488C).", "r²SCAN+rVV10 relaxation of a molecule in our DFT code, with the learned potential PET-MAD choosing the steps, 2 runs (2 to 8 atoms): 19 to 22 s each on 8 vCPUs (AMD EPYC, Intel Xeon).", "r²SCAN+rVV10 single point of a molecule in our DFT code, with a search for lower electronic states, 4 runs (2 to 8 atoms): 17 to 32 s each on 8 vCPUs (AMD EPYC, Intel Xeon).", "r²SCAN+rVV10 search for saddles and their ends in our DFT code, with the learned potential PET-MAD choosing the steps (98 atoms): 1,390 s on 16 vCPUs (AMD EPYC).", "rev-vdW-DF2 single point of a molecule in our DFT code, with a search for lower electronic states, 2 runs (2 to 8 atoms): 14 to 16 s each on 8 vCPUs (AMD EPYC, Intel Xeon).", "RPBE single point of a molecule in our DFT code, with a search for lower electronic states, 2 runs (2 to 8 atoms): 5 to 9 s each on 8 vCPUs (AMD EPYC, AMD EPYC 9755).", "HSE06-D3(BJ) single point of a molecule in our DFT code, with a search for lower electronic states, 2 runs (2 to 8 atoms): 11 to 14 s each on 8 vCPUs (AMD EPYC, AMD EPYC 9755).", "ωB97M-V single point of a molecule in our DFT code, with a search for lower electronic states, 2 runs (2 to 8 atoms): 39 to 40 s each on 8 vCPUs (AMD EPYC, AMD EPYC 9755).", "rev-vdW-DF2 single point in our DFT code, with a search for lower electronic states (90 atoms): 37 s on 16 vCPUs (AMD EPYC).", "RPBE single point in our DFT code, with a search for lower electronic states (90 atoms): 28 s on 16 vCPUs (AMD EPYC).", "HSE06-D3(BJ) single point in our DFT code, with a search for lower electronic states (90 atoms): 21 s on one H200.", "ωB97M-V single point in our DFT code, with a search for lower electronic states (90 atoms): 44 s on one H200.", "rev-vdW-DF2 single points on 4 structures in our DFT code, with a search for lower electronic states (98 atoms): 309 s on 16 vCPUs (AMD EPYC).", "RPBE single points on 4 structures in our DFT code, with a search for lower electronic states (98 atoms): 192 s on 16 vCPUs (AMD EPYC).", "HSE06-D3(BJ) single points on 4 structures in our DFT code, with a search for lower electronic states (98 atoms): 64 s on one H100.", "ωB97M-V single points on 4 structures in our DFT code, with a search for lower electronic states (98 atoms): 164 s on one H100.", "r²SCAN+rVV10 single points on 4 structures in our DFT code, with a search for lower electronic states (98 atoms): 1,220 s on 16 vCPUs (AMD EPYC 9755).", "r²SCAN+rVV10 force constants by finite differences in our DFT code, 5 runs (90 to 98 atoms): 163 to 2,357 s each on 16 vCPUs (AMD EPYC, AMD EPYC 9755, Intel Xeon).", "r²SCAN+rVV10 force constants by finite differences in our DFT code, 2 runs (2 to 8 atoms): 38 to 98 s each on 8 vCPUs (AMD EPYC, Intel Xeon).", "single points of a molecule or a capped cluster in HSE06-D3(BJ), ωB97M-V, r²SCAN+rVV10, in a triple-zeta basis, in our DFT code, 7 runs (2 to 22 atoms): 5 to 32 s each on 8 vCPUs (AMD EPYC, Intel Xeon).", "CCSD(T) of a molecule or a capped cluster in a triple-zeta basis, with MP2 in a quadruple-zeta one, in our DFT code, 3 runs (2 to 14 atoms): 8 to 35 s each on 8 vCPUs (AMD EPYC, Intel Xeon).", "CCSD(T) of a molecule or a capped cluster in a triple-zeta basis, with MP2 in a quadruple-zeta one, in our DFT code, 4 runs (20 to 22 atoms): 68 to 125 s each on 16 vCPUs (AMD EPYC, Intel Xeon)."]}